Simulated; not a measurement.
{"formula": "ZnCoP2O7", "space_group": "C2", "property": "altermagnetism and spin splitting", "method": {"name": "r²SCAN+U (U = 2.3 eV on Co)", "program": "dft", "known_error": "Its classing of a given order agreed with a second analysis for all 137 antiferromagnets in our tests, so it is as sure as the calculated order and structure."}, "notes": ["In the calculated order, spins are opposed in all of the Co–Co pairs at 4.50 Å and in none at 5.28 Å. The real crystal's pattern can be another.", "The remaining notes are on the crystal's structure and ground state.", "In our tests on oxides, the gap in r²SCAN with a U missed measured ones by 0.5 eV on average, and was about as often too wide as too narrow.", "r²SCAN+U can choose the wrong magnetic order, or give one to a crystal that really has none."], "caution": "The crystal's structure or ground state is in some doubt; see the notes after the results.", "values": {"is_altermagnet": false, "largest_spin_moment_within_a_sphere_μB": 2.63}, "structure": {"cell": {"a": 6.539, "b": 8.3, "c": 4.505, "beta": 103.86}, "sites": [["Zn", "2a", 0, 0, 0], ["Co", "2a", 0, 0.3804, 0], ["P", "4c", 0.2172, 0.6921, 0.4073], ["O", "2b", 0, 0.6978, 0.5], ["O", "4c", 0.1203, 0.1905, 0.2869], ["O", "4c", 0.2237, 0.539, 0.2247], ["O", "4c", 0.2266, 0.8438, 0.2194]], "relaxed_in": "r²SCAN+U (U = 2.3 eV on Co)", "starting_structure": "a calculated one from the Open Quantum Materials Database"}, "ground_state": {"method": "r²SCAN+U", "program": "dft", "energy_above_hull_meV_per_atom": 12, "magnetic_order": "antiferromagnetic"}, "notes_on_the_results": {"notes": ["It isn't an altermagnet, since a translation takes one spin's atoms to the other's, which makes the two spins' bands the same at every k-point. None of the orders that were searched is one.", "The remaining notes are on the crystal's structure and ground state.", "The crystal lies 12 meV per atom above another structure of this formula, one from the Materials Project in space group P2_1/c."]}}